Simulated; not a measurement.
{"formula": "BaV2O5(SeO3)", "space_group": "Pnma", "property": "relaxed structure and ground state", "method": {"name": "LAK", "program": "VASP 6.6.1", "in_general": "The crystal is relaxed with density functional theory in VASP, a plane-wave PAW code, using LAK, a meta-GGA functional, with spin. DFT starts from a learned potential's guess (PET-MAD or PET-OMat) where that lies near the starting structure, and from the starting structure too where the guess goes far. A few collinear magnetic orders are tried wherever a moment survives, and the relaxation keeps the starting symmetry unless such an order lowers it. All this is at 0 K, for perfectly ordered crystals, without zero-point energy, spin–orbit coupling, a Hubbard U or long-range dispersion forces. VASP gives the energies, forces and stresses, and our own optimiser moves the atoms and the cell, with the stress corrected for the finite cutoff."}, "values": {"volume_Å3_per_atom": 14.38, "density_g_per_cm3": 4.29, "formation_energy_eV_per_atom": -2.373, "band_gap_eV": 2.16, "least_direct_gap_eV": 2.23, "magnetic_order": "none"}, "structure": {"cell": {"a": 14.09, "b": 5.406, "c": 9.059}, "sites": [["Ba", "4c", 0.0777, 0.25, 0.1968], ["V", "4c", 0.2862, 0.25, 0.4376], ["V", "4c", 0.3401, 0.25, 0.0272], ["Se", "4c", 0.1008, 0.25, 0.7781], ["O", "4c", 0.2761, 0.25, 0.1831], ["O", "4c", 0.304, 0.25, 0.6108], ["O", "4c", 0.4521, 0.25, 0.0748], ["O", "4c", 0.4835, 0.25, 0.7365], ["O", "8d", 0.1114, 0.0044, 0.9035], ["O", "8d", 0.193, 0.0133, 0.4185]], "relaxed_in": "LAK", "starting_structure": "a measured one from the Crystallography Open Database", "before_relaxation": {"space_group": "Pnma", "cell": {"a": 13.929, "b": 5.379, "c": 8.985}, "sites": [["Ba", "4c", 0.0768, 0.25, 0.1924], ["V", "4c", 0.2851, 0.25, 0.4332], ["V", "4c", 0.3419, 0.25, 0.0232], ["Se", "4c", 0.1009, 0.25, 0.779], ["O", "4c", 0.2772, 0.25, 0.18], ["O", "4c", 0.3011, 0.25, 0.6082], ["O", "4c", 0.4542, 0.25, 0.073], ["O", "4c", 0.4826, 0.25, 0.74], ["O", "8d", 0.1099, 0.0047, 0.9034], ["O", "8d", 0.1913, 0.0127, 0.4135]]}}, "measured": ["Measured at an unlisted temperature: a = 13.929 Å, b = 5.379 Å and c = 8.985 Å (Yeon et al., Inorganic Chemistry, 2011; COD 4327889). The relaxed volume is 2.5% larger. In the measured cell, the relaxed fractional coordinates put every atom within 0.06 Å of its measured place."], "notes_on_the_results": {"notes": ["Relaxed BaV₂O₅(SeO₃): space group Pnma, 48 atoms in the primitive cell, 14.38 Å³ per atom, 4.29 g/cm³", "Neighbours: Ba has 12 O at 2.72 to 3.27 Å. V1 has 6 O (1 at 1.59, 4 at 1.84 to 2.02 and 1 at 2.31 Å) [VO₆ octahedron, uneven bonds, angles 82 to 102°]. V2 has 4 O (1 at 1.64, 1 at 1.68 and 2 at 1.79 Å) [VO₄ tetrahedron, angles 105 to 113°]. Se has 3 O (1 at 1.66 and 2 at 1.75 Å) [SeO₃ trigonal pyramid]. O1 has 2 V at 1.68 and 2.31 Å (144° apart) and 1 Ba at 2.80 Å. O2 has 1 V at 1.59 Å and 2 Ba at 3.27 Å. O3 has 1 V at 1.64 Å and 1 Ba at 2.72 Å. O4 has 1 Se at 1.66 Å and 2 Ba at 2.86 Å. O5 has 1 Se at 1.75 Å, 1 V at 2.02 Å (Se–O–V 133°) and 2 Ba at 3.01 and 3.13 Å. O6 has 2 V at 1.79 and 1.84 Å (133° apart) and 1 Ba at 2.88 Å. The shortest V–V distance is 3.34 Å and Ba–V 3.66 Å.", "DFT ends in this structure both from the starting structure and from a learned potential's guess.", "Formation energy: −2.373 eV per atom, from bcc Ba (space group Im-3m), bcc V (space group Im-3m, antiferromagnetic in LAK, unlike the real metal), trigonal Se (space group P3_121) and O₂ molecules.", "Magnetism: no moments survive from a start with parallel spins.", "Band gap (LAK): 2.16 eV, indirect, from the zone-boundary point k = (0, 0.5, 0.5) to Γ. The least direct gap is 2.23 eV, at Γ. Here k is in the reciprocal axes of the conventional cell."]}, "run_times": {"this_calculation": ["The learned potential PET-OMat, first guess at the structure, which DFT may not use (48 atoms): 17 s on 4 vCPUs (AMD EPYC).", "VASP, LAK single point, 3 runs (48 atoms): from 12 min (8 k-points, spin-polarised, light settings) to 21 min (36 k-points) on 16 vCPUs (AMD EPYC), summing to 48 min.", "The learned potential PET-OMat, finite-difference Hessian to precondition DFT's relaxation, 2 runs (48 atoms): 12 s each on 4 vCPUs (Intel Xeon).", "VASP, LAK relaxation, 2 runs (48 atoms): 35 min (6 k-points, 6 steps) and 1.9 h (8 k-points, 12 steps) on 16 vCPUs (AMD EPYC).", "VASP, LAK single point with band energies (48 atoms, 16 k-points, bands at 57 k-points): 1.7 h on 16 vCPUs (AMD EPYC).", "Together these used 81 vCPU-hours."]}}